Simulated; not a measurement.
{"formula": "CaCuMg30O32", "space_group": "P4/mmm", "property": "relaxed structure and formation energy", "method": {"name": "r²SCAN", "program": "dft", "known_error": "On oxides and halides in our tests, it missed measured formation enthalpies by 0.07 eV per atom and volumes by 1% on average. Its competing phases and elements may have used any of our builds. Put on one zero, their energies agreed within 0.13 meV per atom in nine of ten, but about one magnetic run in fifty ended in another state."}, "notes": ["A learned potential took the relaxation's first steps, and DFT finished it. No distortion of lower symmetry was looked for, except any that an order of spins or orbitals brings, so the crystal may be unstable against one.", "The hull is built from a list of measured and predicted phases of these elements, in the same method. Most of those were relaxed by a learned potential and then loosely by DFT, which in a few left the potential's cell as it was.", "In our tests the cohesive energies of 22 transition metals missed by 0.4 eV per atom on average, and a compound carries its elements' errors in proportion.", "A label such as Mg1 counts that element's sites, in the structure's order.", "The formation energy is relative to fcc Ca, fcc Cu, hcp Mg and O₂ molecules.", "Our list of phases has no other structure of this formula, so none was compared.", "The relaxed crystal is itself among the listed phases, one from the Materials Project.", "r²SCAN can choose the wrong magnetic order, or give one to a crystal that really has none."], "caution": "Some of these results are doubtful; see the notes after them.", "structure": {"cell": {"a": 8.48, "c": 8.411}, "sites": [["Ca", "1a", 0, 0, 0], ["Cu", "1b", 0, 0, 0.5], ["Mg", "1c", 0.5, 0.5, 0], ["Mg", "1d", 0.5, 0.5, 0.5], ["Mg", "2e", 0, 0.5, 0.5], ["Mg", "2f", 0, 0.5, 0], ["Mg", "4j", 0.253, 0.253, 0], ["Mg", "4k", 0.2497, 0.2497, 0.5], ["Mg", "8s", 0.2543, 0, 0.2543], ["Mg", "8t", 0.2504, 0.5, 0.2506], ["O", "2g", 0, 0, 0.2674], ["O", "2h", 0.5, 0.5, 0.2502], ["O", "4i", 0, 0.5, 0.2509], ["O", "4l", 0.2616, 0, 0], ["O", "4m", 0.2588, 0, 0.5], ["O", "4n", 0.2521, 0.5, 0], ["O", "4o", 0.2513, 0.5, 0.5], ["O", "8r", 0.2495, 0.2495, 0.25]], "relaxed_in": "r²SCAN", "before_relaxation": {"source": "a calculated one from the Materials Project", "space_group": "P4/mmm", "cell": {"a": 8.582, "c": 8.51}, "sites": [["Ca", "1a", 0, 0, 0], ["Cu", "1b", 0, 0, 0.5], ["Mg", "1c", 0.5, 0.5, 0], ["Mg", "1d", 0.5, 0.5, 0.5], ["Mg", "2e", 0, 0.5, 0.5], ["Mg", "2f", 0, 0.5, 0], ["Mg", "4j", 0.253, 0.253, 0], ["Mg", "4k", 0.2493, 0.2493, 0.5], ["Mg", "8s", 0.2541, 0, 0.2544], ["Mg", "8t", 0.2503, 0.5, 0.2508], ["O", "2g", 0, 0, 0.2666], ["O", "2h", 0.5, 0.5, 0.2501], ["O", "4i", 0, 0.5, 0.2512], ["O", "4l", 0.2614, 0, 0], ["O", "4m", 0.2593, 0, 0.5], ["O", "4n", 0.2522, 0.5, 0], ["O", "4o", 0.2511, 0.5, 0.5], ["O", "8r", 0.2493, 0.2493, 0.2498]]}}, "values": {"formation_energy_eV_per_atom": -2.889, "energy_above_hull_meV_per_atom": 23, "cohesive_energy_eV_per_atom": 5.21, "band_gap_eV": 1.12, "density_g_per_cm3": 3.69, "volume_Å3_per_atom": 9.45, "magnetic_order": "antiferromagnetic", "kind_of_order_is_decided_in_this_method": true, "net_moment_μB_per_formula_unit": 0.0, "dimensions_of_bonding": 3, "is_polar": false, "nearest_neighbours_Å": {"Cu–O": 1.96, "Mg–O": 2.02, "Ca–O": 2.22}, "neighbours": {"Ca": "6 O (4 at 2.22 and 2 at 2.25 Å) [CaO₆ octahedron]", "Cu": "6 O (2 at 1.96 and 4 at 2.19 Å, the nearest two 180° apart) [CuO₆ octahedron, uneven bonds]", "Mg1, Mg2, Mg3, Mg4, Mg5, Mg6 and Mg7": "6 O at 2.02 to 2.16 Å [MgO₆ octahedron, angles 88 to 95°]", "Mg8": "6 O (1 at 2.10, 1 at 2.11 and 4 at 2.12 Å) [MgO₆ octahedron]", "O1": "1 Cu at 1.96 Å, 4 Mg at 2.16 Å and 1 Ca at 2.25 Å", "O2, O3, O6, O7 and O8": "6 Mg at 2.08 to 2.14 Å", "O4": "5 Mg (1 at 2.02, 2 at 2.14 and 2 at 2.15 Å) and 1 Ca at 2.22 Å", "O5": "5 Mg (1 at 2.05, 2 at 2.07 and 2 at 2.12 Å) and 1 Cu at 2.19 Å"}, "shortest_distances_of_other_pairs_Å": {"Mg–Mg": 2.93, "Cu–Mg": 2.99, "Ca–Mg": 3.03}, "lowest_mixture_of_other_formulas": [{"formula": "MgO", "space_group": "Fm-3m", "share_of_atoms": 0.938, "formation_energy_eV_per_atom": -2.973, "structure_is_from": "the Materials Project"}, {"formula": "Ca2CuO3", "space_group": "Immm", "share_of_atoms": 0.037, "formation_energy_eV_per_atom": -2.418, "structure_is_from": "the Materials Project"}, {"formula": "CaCu3O4", "space_group": "Pm-3n", "share_of_atoms": 0.025, "formation_energy_eV_per_atom": -1.402, "structure_is_from": "the Materials Project"}], "energy_above_that_mixture_meV_per_atom": 23}, "notes_on_the_results": {"notes": ["Through its 6 O, Ca shares edges with 12 Mg, and corners with 2 Cu and 4 Mg. Through its 6 O, Cu shares edges with 12 Mg, and corners with 2 Ca and 4 Mg. Through its 6 O, each Mg shares edges with 0 to 1 Ca, 0 to 1 Cu and 10 to 12 Mg, and corners with 0 to 2 Ca, 0 to 2 Cu and 4 to 6 Mg (Mg–O–Mg 174 to 180°).", "Whether the band gap is direct is left open, since the calculated cell, of 128 atoms, is nearly 64 copies of a smaller one, whose bands it folds together.", "Without a U, the gap in r²SCAN of a compound with moments on an open d shell can be several times too narrow."]}, "run_times": {"relaxation_and_ground_state": ["The learned potential PET-MAD, first guess at the structure, which DFT may not use (64 atoms): 13 s on 4 vCPUs (AMD EPYC).", "r²SCAN single point, 11 runs (spin-polarised): from 8 s (64 atoms, 3×3×3 k-mesh, light settings) to 96 s (128 atoms, 75 k-points) on 16 vCPUs (AMD EPYC), summing to 5.7 min.", "r²SCAN single point (64 atoms, 3×3×3 k-mesh, light settings): 17 s on 4 vCPUs (AMD EPYC).", "r²SCAN relaxation (64 atoms, 36 k-points, spin-polarised, 6 steps): 40 s on 16 vCPUs (AMD EPYC).", "r²SCAN single point with band energies, 3 runs (128 atoms, 75 k-points, spin-polarised): from 2.6 min (bands at 18 k-points) to 4.2 min (bands at 44 k-points) on 16 vCPUs, summing to 11 min.", "Together these used 4.7 vCPU-hours."]}}